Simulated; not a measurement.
{"formula": "C18H16IS8", "space_group": "P-1", "property": "optical response and colour of a metal", "method": {"name": "r²SCAN+rVV10", "program": "dft", "known_error": "In our tests on 21 metals, its reflectance near 633 nm missed the measured one by 4 percentage points in the median, but by 19 to 28 in copper, TiN and AuAl₂, and in an earlier test by 38 in VN."}, "notes": ["The spectrum is that of independent particles, without local fields or spin–orbit coupling. The free electrons' damping isn't calculated, but taken as 0.1 eV. The transitions between bands are smeared by 0.1 eV, and their lifetimes, which would smooth peaks and dips, are left out.", "A reflectance is a flat surface's at normal incidence, and the colour is that of its mirror reflection in daylight. They and ε are means over polarisations. The film is free-standing and has that mean ε, and the sunlight is AM1.5G. The sphere is far smaller than the wavelength, and a value for a range is a mean over photon energy.", "The lowest plasmon is taken as the first energy at which ε₁ rises through zero with an ε₂ under 2, or under 5 if that zero is sharp. The strongest peak of energy loss can lie far higher."], "structure": {"cell": {"a": 6.308, "b": 7.231, "c": 12.479, "alpha": 76.57, "beta": 85.91, "gamma": 71.35}, "sites": [["C", "2i", 0.0727, 0.5635, 0.8093], ["C", "2i", 0.2115, 0.6199, 0.7128], ["C", "2i", 0.2439, 0.4827, 0.9059], ["C", "2i", 0.3557, 0.0891, 0.7541], ["C", "2i", 0.4011, 0.7289, 0.5322], ["C", "2i", 0.421, 0.5988, 0.7411], ["C", "2i", 0.4362, 0.9341, 0.2152], ["C", "2i", 0.448, 0.7996, 0.4243], ["C", "2i", 0.4622, 0.53, 0.8623], ["H", "2i", 0.0003, 0.4496, 0.7989], ["H", "2i", 0.0661, 0.3063, 0.1778], ["H", "2i", 0.1762, 0.5531, 0.9746], ["H", "2i", 0.2265, 0.0569, 0.8109], ["H", "2i", 0.2772, 0.3216, 0.9344], ["H", "2i", 0.3712, 0.9854, 0.1317], ["H", "2i", 0.3883, 0.6005, 0.1165], ["H", "2i", 0.4859, 0.6497, 0.8957], ["S", "2i", 0.1393, 0.7075, 0.5748], ["S", "2i", 0.2546, 0.8729, 0.3174], ["S", "2i", 0.2896, 0.179, 0.6165], ["S", "2i", 0.4, 0.3418, 0.3631], ["I", "1a", 0, 0, 0]], "relaxed_in": "r²SCAN+rVV10", "starting_structure": "a measured one from the Crystallography Open Database"}, "values": {"unscreened_plasma_energy_of_free_electrons_eV": 0.82, "least_unscreened_plasma_energy_over_polarisations_eV": 0.05, "polarisation_of_plasmon_and_onset": "in the direction in which the crystal conducts best", "lowest_plasmon_eV": 0.62, "interband_onset_eV": null, "width_of_clear_window_above_plasmon_eV": 1.95, "reflectance_percent": {"450 nm": 18, "550 nm": 17, "633 nm": 15, "650 nm": 15}, "permittivity_at_633_nm": {"ε1": 5.1, "ε2": 1.3}, "interband_ε2": {"0.5 eV": 0.69, "0.75 eV": 0.87, "1 eV": 0.07, "1.25 eV": 0.0, "1.5 eV": 0.21, "2 eV": 1.3, "3 eV": 3.1, "5 eV": 1.1}, "colour_CIELAB": {"L*": 47, "a*": -1, "b*": -3, "C*": 3}, "sunlight_absorbed_by_an_opaque_piece_percent": 86, "daylight_through_a_10_nm_film_percent": 82, "width_of_hyperbolic_range_eV": 0.25, "absorption_of_a_small_sphere_in_water_um2_per_um3": {"400 to 700 nm": 5.4, "700 to 1350 nm": 0.42}, "mean_interband_ε2_from_800_to_2500_nm": 0.34}, "ground_state": {"method": "r²SCAN+rVV10", "program": "dft", "energy_above_hull_meV_per_atom": 189, "magnetic_order": "none"}, "notes_on_the_results": {"notes": ["The free electrons' plasma energy is 0.82 eV (1.2 at 40° from a, 0.7 at 21° from b and 0.0 perpendicular to the ab plane). The plasmon is given for light polarised in the direction in which the crystal conducts best. With the transitions between bands, the lowest plasmon lies at 0.62 eV, where that polarisation's ε₁ rises through zero and ε₂, with the free electrons' part, is 0.82.", "Up to 8 eV, the mean ε₂ of the transitions between bands has 5 peaks, of which the lowest in energy and the most prominent are 2.2 at 2.3 eV, 3.0 at 2.9 eV, 4.0 at 6.1 eV and 4.0 at 7.6 eV. For light polarised in the direction in which the crystal conducts best, the ε₂ of the transitions between bands is already over 1 at 0.3 eV, the lowest energy that is looked at, so no onset is given. But it falls under 1 higher up. Counting only energies below 5 eV, it stays there longest from 0.41 eV, and that stretch ends at 2.57 eV. It stays under 1 from the plasmon up to 2.57 eV, which is a clear window of 1.95 eV.", "At 633 nm, by axis, ε is 2.7 + 0.22i at 21° from b, 5.0 + 0.16i at 11° from a and 7.5 + 3.6i at 25° from c. Depending on the polarisation, the reflectance runs from 6 to 25%, a contrast of 18 points by the unrounded values.", "Between 0.5 and 5 eV, a small sphere of it in water absorbs with its most prominent peak at 3.14 eV, where its cross-section for each volume is 22 μm² per μm³ and ε is −0.89 + 3.5i for the polarisation that absorbs most. The sphere's plasmon needs ε₁ near −3.5 and a small ε₂.", "From 0.3 eV, the lowest energy that is looked at, to 0.55 eV the crystal is hyperbolic: ε₁ is negative for one polarisation and positive for another, and in both larger in size than ε₂. The loss matters least at 0.40 eV, where ε is −5.6 + 3.6i at 52° from a and 5.7 + 0.08i nearly perpendicular to the ab plane. Its upper end is set by the negative ε₁, and just beyond it ε is −1.4 + 1.4i at 49° from b.", "The remaining notes are on the crystal's structure and ground state.", "The ground state's Fermi level lies about 0.9 eV above a gap of about 0.6 eV, with 3 electrons between them for every 43 atoms, and about 0.3 eV below a gap of about 1.4 eV, with 1 hole between them for every 43 atoms."]}, "run_times": {"this_property": ["r²SCAN+rVV10 single point with independent-particle optics (43 atoms, 126 k-points, 244 bands, k·p interpolation between the k-points): 81 s on 16 vCPUs (AMD EPYC)."]}}